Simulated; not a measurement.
{"formula": "TaNbFe2Sb2", "space_group": "Pm", "property": "spin–orbit splittings at the band edges", "method": {"name": "r²SCAN with spin–orbit coupling", "program": "dft", "known_error": "In our tests on 11 semiconductors with no atom heavier than tellurium, r²SCAN's split-off energies were typically 5% under the measured ones (in Carrier and Wei, arXiv:cond-mat/0403409), while its gaps are usually too narrow, and its spin splittings have had only one test against measurement (Sakano et al., arXiv:1205.3005)."}, "notes": ["The bands, and so the gap, were made self-consistent with spin–orbit coupling, with no atom moved.", "Coordinates of k are in the reciprocal axes of the conventional cell."], "caution": "The crystal's structure or ground state is in some doubt; see the notes after the results.", "values": {"r²SCAN_gap_without_the_coupling_eV": 0.84, "r²SCAN_gap_with_the_coupling_eV": 0.83, "valence_top_at": "zone-boundary point k = (0, 0, 0.5)", "conduction_bottom_at": "zone-boundary point k = (0, 0.5, 0.5)", "valence_spin_splitting_meV": 0, "valence_spin_splitting_coefficient_α_eV_Å": 0.08, "conduction_spin_splitting_meV": 0, "conduction_spin_splitting_coefficient_α_eV_Å": "under 0.05"}, "structure": {"cell": {"a": 8.371, "b": 4.185, "c": 12.556, "beta": 109.47}, "sites": [["Ta", "1a", 0, 0, 0], ["Ta", "1a", 0.25, 0, 0.5], ["Ta", "1a", 0.5, 0, 0], ["Ta", "1b", 0.125, 0.5, 0.75], ["Nb", "1a", 0.75, 0, 0.5], ["Nb", "1b", 0.375, 0.5, 0.25], ["Nb", "1b", 0.6251, 0.5, 0.7501], ["Nb", "1b", 0.875, 0.5, 0.25], ["Fe", "1a", 0.1876, 0, 0.8751], ["Fe", "1a", 0.4371, 0, 0.3751], ["Fe", "1a", 0.6877, 0, 0.8753], ["Fe", "1a", 0.9381, 0, 0.3752], ["Fe", "1b", 0.0623, 0.5, 0.1246], ["Fe", "1b", 0.3121, 0.5, 0.625], ["Fe", "1b", 0.5622, 0.5, 0.1245], ["Fe", "1b", 0.8131, 0.5, 0.6252], ["Sb", "1a", 0.1249, 0, 0.2499], ["Sb", "1a", 0.3746, 0, 0.75], ["Sb", "1a", 0.6248, 0, 0.2497], ["Sb", "1a", 0.8757, 0, 0.7503], ["Sb", "1b", 0.0006, 0.5, 0.5003], ["Sb", "1b", 0.2499, 0.5, 0.9997], ["Sb", "1b", 0.4995, 0.5, 0.5001], ["Sb", "1b", 0.75, 0.5, 0]], "relaxed_in": "r²SCAN", "starting_structure": "a calculated one from the Open Quantum Materials Database"}, "ground_state": {"method": "r²SCAN", "program": "dft", "energy_above_hull_meV_per_atom": 0, "magnetic_order": "none"}, "notes_on_the_results": {"notes": ["Without the coupling, neither edge is a threefold level that lies clear of the other bands, so no split-off energy is given.", "Spins at the valence edge: the band's two branches lie within 1 meV of each other. Near the zone-boundary point k = (0, 0, 0.5) they part by 2αk, with a linear coefficient α of 0.08 eV Å along [1 0 0] and next to nothing across it. The spins keep mostly to one axis, along [0 1 0]. Their component along it makes up 95% of their squared length, with each direction of k weighted by its splitting squared. Rashba's pattern makes up 73% of the spins' squared length, with the same weights.", "Spins at the conduction edge: the band's two branches lie within 1 meV of each other. Near the zone-boundary point k = (0, 0.5, 0.5) they have no splitting that is linear in k, or one with a coefficient under 0.05 eV Å. The fit gives about 0.011, which is too small to be resolved here.", "The remaining notes are on the crystal's structure and ground state.", "Without spin–orbit coupling, a narrow gap in r²SCAN of a compound of Sb, Te, Hg or Tl can be too wide as well as too narrow."]}, "run_times": {"this_property": ["r²SCAN+SOC single point with band energies (24 atoms, 48 k-points, with a search for the band edges over many further k-points): 5.0 min on 16 vCPUs (AMD EPYC)."]}}